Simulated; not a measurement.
{"formula": "AuGa2", "space_group": "Fm-3m", "property": "relaxed structure and ground state", "method": {"name": "BEEF-vdW", "program": "VASP 6.6.1", "in_general": "The crystal is relaxed with density functional theory in VASP, a plane-wave PAW code, using BEEF-vdW, a nonlocal van der Waals functional that was trained on molecules, solids and surfaces, with spin. DFT starts from a learned potential's guess (PET-MAD or PET-OMat) where that lies near the starting structure, and from the starting structure too where the guess goes far. A few collinear magnetic orders are tried wherever a moment survives, and the relaxation keeps the starting symmetry unless such an order lowers it. All this is at 0 K, for perfectly ordered crystals, without zero-point energy, spin–orbit coupling or a Hubbard U. VASP gives the energies, forces and stresses, and our own optimiser moves the atoms and the cell, with the stress corrected for the finite cutoff."}, "structure": {"cell": {"a": 6.325}, "sites": [["Au", "4a", 0, 0, 0], ["Ga", "8c", 0.25, 0.25, 0.25]], "relaxed_in": "BEEF-vdW", "starting_structure": "a measured one from the Crystallography Open Database", "before_relaxation": {"space_group": "Fm-3m", "cell": {"a": 6.063}, "sites": [["Au", "4a", 0, 0, 0], ["Ga", "8c", 0.25, 0.25, 0.25]]}}, "values": {"volume_Å3_per_atom": 21.09, "density_g_per_cm3": 8.83, "formation_energy_eV_per_atom": -0.186, "band_gap_eV": 0.0, "magnetic_order": "none"}, "measured": ["Measured at an unlisted temperature: a = 6.063 Å (Wyckoff, Crystal Structures, volume 1, 1963; COD 9009000). The relaxed volume is 13.5% larger."], "notes_on_the_results": {"notes": ["Relaxed AuGa₂: space group Fm-3m, 3 atoms in the primitive cell, 21.09 Å³ per atom, 8.83 g/cm³", "Neighbours: Au has 8 Ga at 2.74 Å [cube]. Ga has 4 Au at 2.74 Å and 6 Ga at 3.16 Å.", "Formation energy: −0.186 eV per atom, from fcc Au (space group Fm-3m) and α-Ga (space group Cmce).", "Magnetism: no moments. No lower state came from starting with parallel spins.", "Band gap (BEEF-vdW): none, so it is a metal. The density of states at the Fermi level, averaged over about 0.1 eV, is 0.34 per eV per atom."]}, "run_times": {"this_calculation": ["VASP, BEEF-vdW single point, 3 runs (3 atoms, light settings): from 20 s (5×5×5 k-mesh, spin-polarised) to 24 s (7×7×7 k-mesh, spin-polarised) on 16 vCPUs, summing to 65 s.", "The learned potential PET-OMat, finite-difference Hessian to precondition DFT's relaxation, 2 runs (3 atoms): 10 to 12 s each on 4 vCPUs (AMD EPYC).", "VASP, BEEF-vdW relaxation, 2 runs (3 atoms): 82 s (7×7×7 k-mesh, 4 steps) and 84 s (12×12×12 k-mesh, 3 steps) on 16 vCPUs (AMD EPYC).", "VASP, BEEF-vdW single point with band energies (3 atoms, 9×9×9 k-mesh, bands at 72 k-points): 45 s on 16 vCPUs (AMD EPYC).", "Together these used 75 vCPU-minutes."]}}